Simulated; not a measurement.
{"formula": "Al2O3", "space_group": "C2/m", "property": "phonon spectrum", "method": {"name": "harmonic phonons by finite displacements in r²SCAN", "program": "The DFT code for the forces and phonopy 4.13 for the interpolation, with our own scripts for the force constants and sums", "known_error": "In our tests of r²SCAN on insulators without moments, the highest optical frequency at Γ, without any longitudinal shift, was typically 1.3% from the measured one (91 crystals) and the entropy at 298 K 1.2% (62), with nine in ten within about 6 and 4%, but one soft polar mode was 30% too low."}, "notes": ["The force constants are from frozen waves at 14 distinct wavevectors, on a superlattice that is at least 13 Å across.", "The LO–TO splitting is from Born charges and ε∞ found by perturbation theory with r²SCAN.", "The optical frequencies at Γ are without the shift of the longitudinal modes.", "The sums over the modes are given whether or not the crystal survives to each temperature, and leave out anharmonicity and thermal expansion.", "An instability between the calculated wavevectors could be missed, as could a weak one to a uniform strain.", "The Debye temperature is that of a Debye spectrum with the same mean frequency, and can lie far from the usual one, which rests on the sound waves.", "The dispersion's lines are in the reciprocal axes of the conventional cell, and run from Γ up to the wave that doubles the primitive cell. A point with * is interpolated, which is least sure for the lowest branches, and can make a real mode imaginary. At ζ = 0 the longitudinal modes have their shift for that direction.", "Wavevectors q are in the reciprocal axes of the conventional cell.", "The remaining notes are on the crystal's structure and ground state.", "A crystal with this formula and space group has been made, but this one began from another, predicted structure, and needn't have the same arrangement of atoms.", "The gap in r²SCAN is typically 20 to 30% too narrow, by our tests."], "values": {"has_imaginary_modes": false, "highest_frequency_cm-1": 969, "optical_frequencies_at_gamma_cm-1": [173, 185, 224, 245, 295, 297, 305, 329, 360, 387, 389, 435, 486, 491, 550, 582, 593, 614, 625, 687, 725, 727, 772, 775, 831, 840, 927], "highest_longitudinal_frequency_at_gamma_cm-1": 969, "frequencies_at_zone_boundary_cm-1": {"q = (0, 0, 1/2)": [59, 109, 140, 148, 180, 241, 243, 265, 313, 328, 331, 366, 382, 400, 406, 525, 536, 550, 576, 589, 646, 691, 722, 727, 728, 762, 785, 839, 916, 931], "q = (1, 0, 1/2)": [80, 162, 170, 188, 208, 222, 223, 242, 294, 347, 350, 383, 384, 409, 436, 485, 497, 557, 567, 591, 627, 664, 708, 726, 762, 763, 786, 840, 903, 932], "q = (1, 0, 0)": [99, 111, 166, 203, 221, 227, 270, 276, 290, 314, 332, 344, 386, 405, 428, 454, 516, 528, 587, 596, 648, 649, 696, 724, 772, 772, 776, 841, 921, 923], "q = (1/2, 1/2, 1/2)": [121, 142, 206, 221, 262, 270, 321, 332, 353, 356, 383, 434, 454, 457, 472, 518, 543, 565, 574, 595, 616, 619, 666, 671, 764, 771, 801, 815, 840, 899], "q = (1/2, 1/2, 0)": [156, 159, 186, 235, 238, 274, 299, 326, 332, 370, 377, 438, 442, 460, 497, 523, 542, 551, 575, 600, 625, 636, 666, 675, 746, 765, 797, 818, 845, 897]}, "dispersion_cm-1": {"(ζ, 0, 0)": {"ζ = 0": [0, 0, 0, 173, 193, 224, 245, 297, 305, 314, 329, 360, 389, 393, 435, 491, 543, 550, 582, 593, 625, 658, 687, 727, 746, 772, 775, 840, 927, 958], "ζ = 1/2": [70, 71, 122, 206, 216, 231, 258, 269, 273, 313, 341, 358, 374, 398, 438, 491, 518, 541, 576, 610, 619, 654, 703, 726, 758, 772, 775, 840, 915, 949], "ζ = 1": [99, 111, 166, 203, 221, 227, 270, 276, 290, 314, 332, 344, 386, 405, 428, 454, 516, 528, 587, 596, 648, 649, 696, 724, 772, 772, 776, 841, 921, 923]}, "(0, ζ, 0)": {"ζ = 0": [0, 0, 0, 173, 185, 224, 247, 295, 297, 305, 357, 360, 387, 389, 435, 486, 491, 550, 582, 593, 614, 625, 687, 725, 758, 775, 831, 840, 927, 966], "ζ = 1/2": [150, 156, 190, 244, 250, 273, 277, 324, 327, 353, 404, 441, 457, 466, 497, 505, 523, 557, 584, 594, 623, 645, 665, 674, 746, 765, 796, 822, 841, 897], "ζ = 1": [99, 111, 166, 203, 221, 227, 270, 276, 290, 314, 332, 344, 386, 405, 428, 454, 516, 528, 587, 596, 648, 649, 696, 724, 772, 772, 776, 841, 921, 923]}, "(0, 0, ζ)": {"ζ = 0": [0, 0, 0, 173, 208, 224, 245, 297, 305, 326, 329, 360, 389, 408, 435, 491, 550, 568, 586, 593, 625, 687, 718, 727, 727, 772, 775, 840, 921, 927], "ζ = 1/4*": [38, 74, 94, 152, 201, 232, 242, 291, 314, 319, 329, 371, 385, 386, 433, 506, 543, 561, 570, 603, 634, 690, 719, 727, 727, 765, 781, 840, 918, 930], "ζ = 1/2": [59, 109, 140, 148, 180, 241, 243, 265, 313, 328, 331, 366, 382, 400, 406, 525, 536, 550, 576, 589, 646, 691, 722, 727, 728, 762, 785, 839, 916, 931]}}, "density_of_states": {"bin_width_cm-1": 50, "percent_of_modes": [0, 1, 4, 6, 6, 7, 7, 7, 6, 7, 7, 7, 8, 5, 2, 7, 6, 3, 4, 0]}, "mean_frequency_cm-1": 492, "mean_frequency_by_element_cm-1": {"Al": 449, "O": 520}, "debye_temperature_of_the_mean_frequency_K": 944, "widest_gap_cm-1": 0, "zero_point_energy_meV_per_atom": 91.5, "vibrational_free_energy_meV_per_atom": {"50 K": 91, "100 K": 91, "200 K": 86, "298 K": 76, "600 K": 15, "1000 K": -119}, "vibrational_entropy_J_per_K_mol_atoms": {"50 K": 0.4, "100 K": 2.0, "200 K": 7.1, "298 K": 12.5, "600 K": 26.0, "1000 K": 37.7}, "isochoric_heat_capacity_J_per_K_mol_atoms": {"50 K": 1.1, "100 K": 4.2, "200 K": 11.0, "298 K": 15.9, "600 K": 21.9, "1000 K": 23.7}, "isochoric_specific_heat_at_298_K_J_per_g_K": 0.779, "mean_on_site_force_constant_N_per_m": {"Al": 394, "O": 308}, "rms_displacement_along_one_axis_at_298_K_Å": {"Al": 0.069, "O": 0.077}, "rms_displacement_along_one_axis_at_0_K_Å": {"Al": 0.044, "O": 0.053}, "rms_displacement_by_axis_at_298_K_Å": {"Al": {"a": 0.073, "b": 0.061, "c": 0.073}, "O": {"a": 0.079, "b": 0.076, "c": 0.077}}}, "measured": ["Measured on Al2O3 (α-Al2O3, R-3c): Debye temperature 1035 K (298 K, from elastic constants, Hill average of single-crystal constants, resonance).", "Measured on Al2O3 (α-Al2O3 (trigonal), R-3c): Debye temperature 1025.7 K (single crystal, 300 K, from elastic constants, from Hill average moduli, resonance).", "Measured on Al2O3 (phase not stated): Debye temperature 920 K (approximate).", "Measured on Al2O3 (corundum, R-3c): heat capacity 76.5 J/(mol K), or 15.3 J/(K·mol of atoms) (ceramic, 293 K, sintered).", "Measured on Al2O3 (phase not stated): heat capacity 79.04 J/(mol K) (298 K).", "Measured on Al2O3 (R-3c): heat capacity 79 J/(mol K) (298.15 K, evaluated compilation).", "Measured on Al2O3 (corundum, R-3c): highest zone-centre phonon 751 cm⁻¹ (ceramic, Raman backscattering).", "Measured on Al2O3 (alpha, R-3c): standard entropy 50.92 J/(mol K) (298.15 K).", "Measured on Al2O3 (α (corundum), R-3c): standard entropy 50.99 J/(mol K) (298 K)."], "structure": {"cell": {"a": 9.738, "b": 3.261, "c": 7.147, "beta": 104.64}, "sites": [["Al", "4i", 0.115, 0, 0.4313], ["Al", "4i", 0.238, 0, 0.8433], ["O", "4i", 0.0734, 0, 0.6664], ["O", "4i", 0.1923, 0, 0.0869], ["O", "4i", 0.3242, 0, 0.6234]], "relaxed_in": "r²SCAN", "starting_structure": "a calculated one from the Alexandria database"}, "ground_state": {"method": "r²SCAN", "program": "dft", "energy_above_hull_meV_per_atom": 88, "magnetic_order": "none"}, "notes_on_the_results": {"notes": ["The zone's boundary is listed only where a wave doubles the cell. The softest mode there has 50% of its kinetic energy on O and 50% on Al, and moves the atoms mostly along a. O moves furthest.", "The spectrum has no gap wider than 6 cm⁻¹.", "The remaining notes are on the crystal's structure and ground state.", "The crystal lies 88 meV per atom above another structure of this formula, a measured one (COD 2300448) in space group R-3c."]}, "run_times": {"this_property": ["r²SCAN single point, 83 runs: from 9 s (10 atoms, 128 k-points) to 23 s (20 atoms, 64 k-points) on 4 vCPUs (AMD EPYC), summing to 24 min.", "r²SCAN single point, 96 runs (40 atoms, 32 k-points): 9 to 43 s each on 16 vCPUs, summing to 20 min.", "r²SCAN DFPT permittivity and Born charges with their ground state (10 atoms, 108 k-points, further k-points of its own for the field's response): 9 s on 16 vCPUs (AMD EPYC).", "phonopy, phonon spectrum and thermal properties from given force constants (10 atoms): 5 s on 4 vCPUs (Intel Xeon).", "phonopy, phonon density of states from given force constants (10 atoms): 3 s on 4 vCPUs (Intel Xeon).", "phonopy, phonon dispersion from given force constants (10 atoms): 2 s on 4 vCPUs (Intel Xeon).", "Together these used 7.0 vCPU-hours."]}}